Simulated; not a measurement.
{"formula": "CaAl4O7", "space_group": "C2/c", "property": "point defect", "of": {"defect": "interstitial O"}, "method": {"name": "r²SCAN supercell at one k-point, searched from several starting structures in PBEsol, corrected for its size, and set against HSE06's band edges", "program": "VASP 6.6.1, with our DFT code for the band edges and the permittivity, and pydefect 0.10.1 for the correction", "known_error": "This sort of defect wasn't checked systematically, but donors' levels deeper than 0.1 eV were 0.4 eV from measured ones on average, and anion vacancies' 0.6 eV; formation energies were 0.5 eV off for Schottky and Frenkel pairs, nearly all in halides, and a like calculation of neutral oxygen vacancies was 0.8 eV off."}, "notes": ["Charges from 0 to −2 were calculated, in a supercell of 96 atoms whose images lie 10.4 Å apart. There, at one mean-value k-point, away from Γ, VASP relaxed nine defect structures with PBEsol, and then, with r²SCAN, the best at each charge that the defect held. A relaxation stops, often at its first step in the second functional, once it is predicted to gain under 4 meV more in the first or 8 meV in the second, and that gain is counted. One that runs out of steps may have up to 50 meV left. The size correction (after Kumagai and Oba) uses a static permittivity of 6.2 to 13.5 by axis.", "Each charge's spin was chosen in PBEsol, at a k-point that splits degenerate levels, so a higher one may be the true one. Only its likeliest places were calculated, so a lower one may have been missed. Only the nearest neighbours are listed, so longer bonds may be left out. HSE06 often makes so wide a gap too narrow, by a few tenths of an eV or, in the widest, by over 2 eV, so levels may lie further from one edge or both than is given, and one just inside the true gap may be missed. The edges' error also passes into the formation energies of charged states, and of those with a shallow or localised carrier.", "The remaining notes are on the crystal's structure and ground state.", "The gap in r²SCAN is typically 20 to 30% too narrow, by our tests."], "caution": "Some of these results are doubtful; see the notes after them.", "values": {"host_band_gap_eV": 5.83, "stable_charges": [0, -1, -2], "further_charges_may_be_stable": true, "transition_levels": [{"charges": "0/-1", "above_valence_band_eV": 2.5, "below_conduction_band_eV": 3.32}, {"charges": "-1/-2", "above_valence_band_eV": 2.9, "below_conduction_band_eV": 2.92}], "formation_energy_with_fermi_level_at_valence_band_top_eV": {"0": 2.42, "-1": 4.92, "-2": 7.83}, "formation_energy_with_fermi_level_in_mid_gap_eV": 2.0, "growth_for_these_energies": {"favours_the_defect": "most", "chemical_potentials_from_elements_at_0_K_eV": {"O": -1.1}, "in_equilibrium_with": ["O₂ gas at 1000 K and 1 bar"]}, "opposite_growth": {"chemical_potentials_from_elements_at_0_K_eV": {"O": -5.51}, "in_equilibrium_with": ["elemental Al", "solid CaAl₂O₄ from the Materials Project"], "adds_to_formation_energy_eV": 4.41}, "unpaired_electrons": {"0": 0, "-1": 1, "-2": 0}, "capture_of_a_carrier": {"charge_before": -1, "captures": "electron", "zero_phonon_line_eV": 2.92, "relaxation_energy_eV": 2.62, "mean_phonon_energy_meV": 64, "huang_rhys_factor": null, "classical_barrier_to_nonradiative_capture_eV": 0.01, "emission_peak_if_radiative_eV": null, "emission_width_at_300_K_eV": null}}, "structure": {"cell": {"a": 12.855, "b": 8.876, "c": 5.449, "beta": 106.51}, "sites": [["Ca", "4e", 0, 0.1937, 0.25], ["Al", "8f", 0.1204, 0.4405, 0.7442], ["Al", "8f", 0.1632, 0.0861, 0.8038], ["O", "4e", 0, 0.4681, 0.25], ["O", "8f", 0.1152, 0.0532, 0.0689], ["O", "8f", 0.1185, 0.2549, 0.6489], ["O", "8f", 0.1929, 0.4436, 0.0808]], "relaxed_in": "r²SCAN", "starting_structure": "a measured one from the Crystallography Open Database"}, "ground_state": {"method": "r²SCAN", "program": "our DFT code", "energy_above_hull_meV_per_atom": 3, "magnetic_order": "none"}, "notes_on_the_results": {"notes": ["Aligned by the mean electrostatic potential, HSE06's valence-band top lies 0.83 eV below r²SCAN's, and its conduction-band bottom 0.22 eV above r²SCAN's, whose gap is 4.78 eV with the supercell's settings. Unless it is said below, a deep level stays put while those edges move, so its depth changes by that edge's shift.", "At a charge of −2, it has 3 Al at 1.79 to 1.92 Å, and one O atom has moved 0.9 Å away from it. At a charge of −1, with one unpaired electron and 91% of the atoms' spin on two O, it has 2 Al at 1.86 to 1.94 Å, 1 O at 2.07 Å and 1 Ca at 2.40 Å, and one O atom has moved 0.9 Å away from it. At a charge of 0, it has 1 O at 1.57 Å and 1 Al at 1.87 Å, and one O atom has moved 0.9 Å away from it.", "These energies put the crystal 3 meV per atom above its competing phases of other formulas, which is within the functional's error, so it is taken as level with them, which narrows the chemical potentials' range or fixes them. From its element at 0 K, whatever else that would form, it costs 1.10 eV less.", "At a charge of −1 the defect can capture an electron from the conduction-band bottom, which frees 2.92 eV. The atoms then move, by 8.4 amu^½ Å in mass-weighted distance, and give 2.62 eV to phonons, so the emission peaks at 0.31 eV. Of that relaxation, 0.58 eV is the correction for the cell's size, mostly for the ions' polarisation beyond it. The motion and its forces are only those within the cell. By the forces that set off that motion, the phonons' mean energy is 64 meV, and so the Huang–Rhys factor is 41. That makes the band 0.97 eV wide at half its height in the cold, and 1.05 eV at 300 K. The two states' parabolas cross 0.01 eV up, which is the classical barrier to capture without light. Any error in HSE06's gap passes into these energies. Stiff modes rule the phonons' mean energy, and far softer ones the atoms' motion, so that Huang–Rhys factor can't be trusted. By these energies so much of what the capture frees goes to phonons that it would hardly give light, so its peak and width are only for information. In our tests in GaN, this method's emission peaks were 0.15 to 0.9 eV too low.", "No run was made at a positive charge, since the search stops where PBEsol shows no level of the defect's own for more holes, so such a state isn't ruled out.", "O₂ is taken as no richer than at 1000 K and 1 bar, and all else is at 0 K. With the Fermi level less than 1.91 eV below the conduction-band bottom its energy is below zero, so it would form until it had pushed the Fermi level back."]}, "run_times": {"this_property": ["Our DFT code, r²SCAN single point (24 atoms, 36 k-points): 13 s on 4 vCPUs (AMD EPYC).", "Our DFT code, HSE06 single point (24 atoms, 30 k-points): 58 s on 16 vCPUs (AMD EPYC).", "Our DFT code, r²SCAN single point with band energies (24 atoms, 60 k-points, bands at 4 k-points): 16 s on 4 vCPUs (AMD EPYC).", "Our DFT code, r²SCAN DFPT Γ-point phonons, permittivity and Born charges with their ground state (24 atoms, 36 k-points, further k-points of its own for the field's response): 36 s on 16 vCPUs (AMD EPYC).", "pydefect, finite-size charge corrections, 8 runs: 2 to 3 s each on 4 vCPUs (AMD EPYC), summing to 17 s.", "Its runs, timed or not, include those on the perfect crystal, and any on an element, but not those behind its hull of competing phases."]}}